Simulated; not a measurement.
{"property": "capture of carriers at a defect's level", "host": "wurtzite AlN", "formula": "AlN", "space_group": "P6_3mc", "defect": "Ga on a site of Al next to an interstitial H", "symbol": "Ga_Al–H_i", "level": "(0/-1)", "series": ["Capture at the levels of Ga_Al–H_i in wurtzite AlN", "Capture at the (0/-1) level of Ga_Al in wurtzite AlN, alone and with a neighbouring defect", "Capture at the (0/-1) level of H_i in wurtzite AlN, alone and with a neighbouring defect"], "method": "Every value is calculated by DFT, and not measured, in our plane-wave PAW DFT code. Each is under its method's name: the screened hybrid HSE06; DD-r²SCAN, which is r²SCAN with a share of 1/ε∞ = 0.236 of unscreened exact exchange; the middle-range hybrid HISS; or plain r²SCAN, whose gap is too narrow. The cell has 160 sites, on r²SCAN's lattice, with one mean-value k-point and smooth cutoffs centred on 480 eV (HSE06 and HISS) and 510 eV (DD-r²SCAN and r²SCAN). Each charge's start came from a search of many sites, shapes and spins in r²SCAN and HSE06, on an earlier build. HSE06 relaxed those starts. To find two states that a downhill path joins, one charge's structure is then given the other charge and relaxed. Each method relaxed both states at those spins, and followed each along the line through the minima, with closed shells kept unpolarised. Lower electronic states were searched for at both minima's structures, and not at the other points. The points take a looser SCF tolerance than the default, which moved a test's energy by under 0.2 meV. Where the carrier leaves its orbital on the defect, the difference of the two curves is extended as a straight line. Levels have Kumagai and Oba's correction (Phys. Rev. B 89, 195205), and count from that method's own band edges. The ions beyond the cell are added, as a second vibration that a point charge displaces, to the relaxation energies, Huang–Rhys factors, light, barriers and cross-sections. Cross-sections follow Alkauskas, Yan and Van de Walle (Phys. Rev. B 90, 075202), on each method's anharmonic curves. All take HSE06's electron–phonon coupling with the bands within 26 meV of the edge, uncorrected for the cell's charge, and a point charge's Sommerfeld factor at HSE06's harmonic mean mass. That analysis is by our own code. There is no spin–orbit coupling, dispersion term, vibrational entropy or narrowing of the gap by vibrations.", "lab_check": {"result": "This kind missed most of the marks that were set before it was compared with measurements. Only its levels passed. The figures are HSE06's, mostly for Si, Ge and GaN, and no gate oxide or silicon nitride was checked.", "levels": "Passed in HSE06 and DD-r²SCAN, and missed in the other two. 55 of 57 were found, and missed by 0.13 eV on average (10% of the gap), and by up to 0.67. DD-r²SCAN's missed by 0.13, HISS's by 0.18 and r²SCAN's by 0.28. Differences within a host missed by 0.14 eV, which is 90% of their mean size, though those over 0.2 eV had the right sign in 93% of pairs. The only three in oxides (Ga₂O₃ and ZnO) were all about 0.4 eV too shallow (34 to 71% of their depth). HSE06's gaps of GaN and AlN are 8% too narrow, and the other hybrids' 5 to 16% too wide. Oxides' gaps may be further off.", "relaxation_energies": "Missed. 20 were too large by 0.17 eV on average (53% of the measured mean), as an offset and not a factor, and the other hybrids' were larger still. In GaN about 0.07 eV of that comes from how the measured ones are defined. Changes within a host were good to 28%, and those over 0.1 eV had the right sign in 96% of pairs. Ten phonon energies were 37% too low, largely as they leave out the ions beyond the cell.", "light": "Missed. All 16 energies were too low, by 0.45 eV on average (17%; DD-r²SCAN's missed by 12% and HISS's by 11%) and by up to 1.3 in ZnO, though changes over 0.2 eV within a host all had the right sign. Ten widths in GaN were within 11% on average, but their order was unreliable.", "cross_sections": "Missed badly. 30 of 44 got a value. The 16 that release under three times their relaxation energy were off by a median factor of 10, and by up to 10⁵. The other 14 were off by a median factor of about 6,000, and by up to 10¹⁰ or more, nearly all too low, as were all 7 at attractive centres.", "barriers": "Missed. The cross-sections' own had a value for only 11, which missed by 0.02 eV on average, or as much as their size. Of the 16 classical barriers on the curves, 8 were under 0.1 eV, and the rest were 0.12 to 2.3 eV. So a high barrier or a small cross-section here doesn't show that the real capture is slow."}, "known_error": "A random sample, of 69 levels of 25 defects, was repeated in HSE06 in a cell about twice as large, at one k-point. In gaps over 2 eV the levels moved by 0.3% of the gap on average, the relaxation energies by 1.5% of their mean and the barriers by 5% of theirs. In narrower gaps those were 1.3%, 7% and 27%, the last mostly in a few cases. Cross-sections typically moved under twofold, but at worst by over 10⁵ (in Ge). By the later, fuller set of those repeats, about one in nine distances between the minima, and one in seven Huang–Rhys factors, moved by 10% or more. Searching 26 crossings in all coordinates changed their barriers by about 20% of their mean, and lowered 5 by over 0.1 eV. In a small cell, VASP's HSE06 repeated 172 sums of the two relaxation energies to 0.3% of their mean in the wider gaps, and to 0.5% in the narrower. In one more it ended in another electronic state, and was 55% higher. A barrier that rests on an extended curve is rough. Searching 61 defects again, with three times the random moves, found a lower state at 7 of their 183 stable charges (4%).", "definitions": "Q is the mass-weighted distance along the straight line from the higher charge's minimum (x = 0) to the lower's (x = 1). A charge's relaxation energy is its energy at the other's structure above its own minimum. Its phonon energy is from the cell's curvature along Q about that minimum, and its Huang–Rhys factor counts the phonons in its relaxation. A barrier on the curves is the least classical energy at which the two states meet, with the carrier at its band's edge. Tunnelling or a crossing off the line can make a real activation energy far lower, and a repulsive centre's field adds to it. Marcus's is (released − λ)²/4λ, for the mean relaxation energy λ, where the two are within twofold. A capture is inverted if it releases more than the final charge's relaxation energy. Light's energies are vertical ones, between the level and that band's edge. They're given where they lie in the gap and both charges keep the carrier on the defect, and don't show that it glows. A width is at half height, for a Gaussian. It takes one vibration along the line for all those in the cell, and so is narrower than they would give wherever soft and stiff ones both take part. A cross-section is for direct capture by many phonons alone, into one final structure, and is the coefficient over √(3kT/m), with the density-of-states mass. It leaves out capture through excited or hydrogen-like states, other vibrations, Auger capture and light, so a real one can be far larger. The carrier is taken to be in its band, though many oxides trap holes by themselves. A host's atom between the sites, with an empty site beside it, has sometimes just swung aside by about 1 Å, with its bonds whole. A small v is a vacancy.", "notes_with_values_in_HSE06_unless_they_name_another_method": ["Some of these results are doubtful; see the notes after them."], "band_gap_eV": {"HSE06": 5.59, "DD-r²SCAN": 6.65, "HISS": 6.62, "r²SCAN": 4.91}, "level_above_valence_band_eV": {"HSE06": 2.36, "DD-r²SCAN": 2.85, "HISS": 2.76, "r²SCAN": 1.84}, "distance_between_the_minima_u½Å": {"HSE06": 1.54, "DD-r²SCAN": 1.58, "HISS": 1.59, "r²SCAN": 1.5}, "longest_move_of_an_atom_Å": {"HSE06": 0.21, "DD-r²SCAN": 0.22, "HISS": 0.23, "r²SCAN": 0.17}, "part_of_each_relaxation_energy_from_ions_beyond_the_cell_eV": 0.2, "states": [{"charge": 0, "net_spin_μB": 1, "structure_in_HSE06": "One Ga lies on a 4-fold site of Al, with 4 N at 1.94 to 1.95 Å and 1 H at 2.46 Å. One H lies between the sites, with 3 Al at 1.96 to 1.97 Å and 6 N at 2.11 to 2.33 Å. Those two atoms are 2.46 Å apart.", "relaxation_energy_eV": {"HSE06": 1.19, "DD-r²SCAN": 1.28, "HISS": 1.36, "r²SCAN": 1.07}, "phonon_energy_meV": {"HSE06": 60, "DD-r²SCAN": 61, "HISS": 63, "r²SCAN": 57}, "Huang_Rhys_factor": {"HSE06": 18.0, "DD-r²SCAN": 19.0, "HISS": 20.0, "r²SCAN": 17.0}}, {"charge": -1, "net_spin_μB": 0, "structure_in_HSE06": "One Ga lies on a 4-fold site of Al, with 4 N at 1.94 to 1.96 Å. One H lies between the sites, with 3 Al at 1.75 to 1.76 Å. Those two atoms are 2.59 Å apart.", "relaxation_energy_eV": {"HSE06": 1.42, "DD-r²SCAN": 1.53, "HISS": 1.6, "r²SCAN": 1.31}, "phonon_energy_meV": {"HSE06": 69, "DD-r²SCAN": 70, "HISS": 71, "r²SCAN": 67}, "Huang_Rhys_factor": {"HSE06": 20.0, "DD-r²SCAN": 21.0, "HISS": 21.0, "r²SCAN": 18.0}}], "electron_capture": {"reaction": "Ga_Al–H_i(0) + e⁻ → Ga_Al–H_i(-1)", "centre": "neutral", "energy_released_eV": {"HSE06": 3.24, "DD-r²SCAN": 3.8, "HISS": 3.86, "r²SCAN": 3.06}, "Marcus's_barrier_eV": {"HSE06": 0.72, "DD-r²SCAN": 1.02, "HISS": 0.96, "r²SCAN": 0.74}, "emitted_light_eV": {"HSE06": 1.82, "DD-r²SCAN": 2.27, "HISS": 2.26, "r²SCAN": 1.75}, "its_width_at_0_K_eV": {"HSE06": 0.75, "DD-r²SCAN": 0.78, "HISS": 0.8, "r²SCAN": 0.73}, "absorbed_light_that_frees_the_carrier_eV": {"HSE06": 4.43, "DD-r²SCAN": 5.08, "HISS": 5.22, "r²SCAN": 4.13}, "direct_multiphonon_cross_section_at_300_K_cm²": {"HSE06": 2.9e-19, "DD-r²SCAN": 3.5e-21, "HISS": 6.2e-21, "r²SCAN": 4e-19}, "its_range_among_the_hybrids_in_decades": 1.9, "in_HSE06": {"coupling_eV_per_u½Å": 0.072, "coupling_taken_at": "Ga_Al–H_i(-1)", "Sommerfeld_factor_at_300_K": 1.0, "coefficient_at_300_K_cm³_per_s": 6.3e-12, "cross_section_cm²": {"150 K": 1.5e-19, "450 K": 9.6e-19}, "its_activation_energy_near_300_K_eV": 0.06}}, "hole_capture": {"reaction": "Ga_Al–H_i(-1) + h⁺ → Ga_Al–H_i(0)", "centre": "attractive", "energy_released_eV": {"HSE06": 2.36, "DD-r²SCAN": 2.85, "HISS": 2.76, "r²SCAN": 1.84}, "Marcus's_barrier_eV": {"HSE06": 0.21, "DD-r²SCAN": 0.37, "HISS": 0.28, "r²SCAN": 0.09}, "emitted_light_eV": {"HSE06": 1.16, "DD-r²SCAN": 1.57, "HISS": 1.4, "r²SCAN": 0.78}, "its_width_at_0_K_eV": {"HSE06": 0.63, "DD-r²SCAN": 0.65, "HISS": 0.68, "r²SCAN": 0.59}, "absorbed_light_that_frees_the_carrier_eV": {"HSE06": 3.78, "DD-r²SCAN": 4.38, "HISS": 4.36, "r²SCAN": 3.16}, "doubts_on_the_cross_section": "An attractive centre often captures much faster through its hydrogen-like states.", "direct_multiphonon_cross_section_at_300_K_cm²": {"HSE06": 3.1e-19, "DD-r²SCAN": 3.9e-21, "HISS": 5.2e-20, "r²SCAN": 7.3e-18}, "its_range_among_the_hybrids_in_decades": 1.9, "in_HSE06": {"coupling_eV_per_u½Å": 0.0016, "coupling_taken_at": "Ga_Al–H_i(0)", "Sommerfeld_factor_at_300_K": 16.0, "coefficient_at_300_K_cm³_per_s": 2.8e-12, "cross_section_cm²": {"150 K": 4.3e-19, "450 K": 3.8e-19}, "its_activation_energy_near_300_K_eV": 0.0}}, "agreement_between_methods": {"the_level_lies": {"in the gap's lower half": "HSE06, DD-r²SCAN, HISS and r²SCAN"}, "the_lower_barrier_on_the_curves_is": {"the hole's": "HSE06, HISS and r²SCAN", "neither, within 0.05 eV or both too high": "DD-r²SCAN"}, "the_electron's_capture_is": {"inverted": "HSE06, DD-r²SCAN, HISS and r²SCAN"}, "the_hole's_capture_is": {"inverted": "HSE06, DD-r²SCAN, HISS and r²SCAN"}, "range_of_λ_among_the_hybrids_as_percent_of_its_mean": 12}, "atoms_in_HSE06": {"orbital_that_takes_the_carrier": "By Löwdin's projections at x = 0.5 and one k-point, which can make like atoms differ, it has 42% on H1 (mostly s), 7% on N6 (mostly p), 7% on N8 (mostly p), 7% on N7 (mostly p), 6% on N5 (mostly p) and 5% on N3 (mostly p), and 1% on the half of the atoms that is furthest from the defect.", "bonds_and_near_distances_that_change_most_Å_from_0_to_-1": ["Al2–H1 1.973 → 1.755", "Al3–H1 1.973 → 1.756", "Al1–H1 1.964 → 1.755", "Al1–N9 1.894 → 1.982", "Al3–N11 1.894 → 1.982", "N10–Al2 1.894 → 1.982"], "columns": "atom | place at x = 0, in Å from the defect's middle | move to x = 1, in Å | moments at x = 0 and 1, in μB | Bader charges likewise", "nearest_atoms": ["Ga1 | 0.78 -0.45 0.84 | -0.02 0.01 0.00 | 0.01 0.00 | 1.68 1.67", "H1 | -0.78 0.45 -0.84 | 0.01 0.00 -0.21 | 0.33 0.00 | -0.22 -0.85", "N1 | 2.37 -1.37 0.21 | 0.00 0.00 0.00 | 0.00 0.00 | -2.28 -2.29", "N2 | 0.78 -0.45 2.78 | 0.00 0.00 0.01 | 0.00 0.00 | -2.29 -2.30", "N3 | -0.82 -1.38 0.23 | 0.00 -0.02 0.04 | 0.06 0.00 | -2.25 -2.27", "N4 | 0.79 1.40 0.23 | 0.02 0.01 0.04 | 0.06 0.00 | -2.25 -2.27", "Al1 | -2.32 1.34 -1.68 | 0.11 -0.06 0.04 | 0.05 0.00 | 2.48 2.49", "Al2 | -0.78 -1.33 -1.69 | 0.00 0.13 0.04 | 0.05 0.00 | 2.48 2.49", "Al3 | 0.76 1.34 -1.69 | -0.11 -0.06 0.04 | 0.05 0.00 | 2.48 2.49", "N5 | -2.35 1.35 0.25 | -0.02 0.01 0.04 | 0.07 0.00 | -2.44 -2.47", "N6 | 0.80 -0.46 -2.29 | 0.06 -0.03 -0.05 | 0.06 0.00 | -2.45 -2.47", "N7 | -2.36 -0.46 -2.29 | -0.05 -0.03 -0.05 | 0.05 0.00 | -2.46 -2.47", "N8 | -0.78 2.27 -2.29 | 0.00 0.06 -0.05 | 0.05 0.00 | -2.45 -2.47", "N9 | -3.88 2.24 -2.26 | 0.04 -0.02 0.02 | 0.00 0.00 | -2.48 -2.48", "N10 | -0.78 -3.13 -2.27 | 0.00 0.04 0.02 | 0.00 0.00 | -2.48 -2.48", "N11 | 2.33 2.24 -2.26 | -0.03 -0.02 0.02 | 0.00 0.00 | -2.48 -2.48"]}, "curves_in_HSE06": {"columns": "x | Q in u½Å | the cell's energy in eV above its own minimum, of Ga_Al–H_i(0) | of Ga_Al–H_i(-1). Brackets mark a point that the curve leaves out, as one charge's electrons are changing their state there or before it, and a dash one that wasn't obtained.", "points": ["-1.61 | -2.47 | 2.596 | (6.722)", "-1.18 | -1.81 | 1.398 | 5.010", "-0.77 | -1.18 | 0.600 | 3.500", "-0.37 | -0.57 | 0.141 | 2.209", "0.00 | 0.00 | 0.000 | 1.220", "0.25 | 0.38 | 0.063 | 0.703", "0.50 | 0.77 | 0.251 | 0.320", "0.75 | 1.15 | 0.562 | 0.082", "1.00 | 1.54 | 0.991 | 0.000", "1.33 | 2.04 | 1.731 | 0.148", "1.66 | 2.55 | 2.654 | 0.609", "1.99 | 3.06 | (3.622) | 1.408", "2.33 | 3.58 | – | 2.607"]}, "host_crystal": {"primitive_cell_Å": ["3.1071 0.0000 0.0000", "-1.5536 2.6908 0.0000", "0.0000 0.0000 4.9789"], "supercell_matrix": [[-4, 0, 0], [1, -2, 2], [2, 5, 0]], "nearest_image_Å": 12.4, "means_over_directions_in_r²SCAN": {"optical_permittivity": 4.24, "static_permittivity": 8.23, "mean_longitudinal_optical_phonon_meV": 113}, "masses_of_one_band_and_valley_in_HSE06": {"electron": {"density_of_states": 0.3, "harmonic_mean": 0.3}, "hole": {"density_of_states": 1.6, "harmonic_mean": 0.64}}}, "notes_on_the_results": {"notes_with_values_in_HSE06_unless_they_name_another_method": ["Ga_Al–H_i(0) is never the lowest charge (a negative U), by at least 0.85 eV: +1 and -1 are equal at 3.21 eV from the valence band's edge."]}, "run_times": ["HSE06 relaxation and search for lower electronic states in our DFT code, 3 runs (161 atoms): 17 to 20 s each on one H100.", "HSE06 in our DFT code: both charges' relaxations, the points of both curves, and the searches for lower electronic states (161 atoms): 127 s on one H100.", "HSE06 relaxation of the perfect supercell, and band edges in the primitive cell, in our DFT code (160 atoms): 16 s on one H200.", "HSE06 electron–phonon couplings with the band edges in our DFT code (161 atoms): 90 s on one H100.", "DD-r²SCAN in our DFT code: both charges' relaxations, the points of both curves, and the searches for lower electronic states (161 atoms): 199 s on one H100.", "DD-r²SCAN relaxation of the perfect supercell, and band edges in the primitive cell, in our DFT code (160 atoms): 17 s on one H200.", "HISS in our DFT code: both charges' relaxations, the points of both curves, and the searches for lower electronic states (161 atoms): 179 s on one H100.", "HISS relaxation of the perfect supercell, and band edges in the primitive cell, in our DFT code (160 atoms): 34 s on one H200.", "r²SCAN in our DFT code: both charges' relaxations, the points of both curves, and the searches for lower electronic states (161 atoms): 408 s on 32 vCPUs (AMD EPYC 9755).", "r²SCAN relaxation of the perfect supercell, and band edges in the primitive cell, in our DFT code (160 atoms): 12 s on one H200."]}